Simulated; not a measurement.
{"formula": "Ru2SbAs3", "space_group": "Pm", "property": "Bader charges", "method": {"name": "r²SCAN, with Bader's analysis of the density", "program": "our DFT code", "known_error": "In our tests on over 100 crystals, our DFT code's and VASP's mean charges of an element differed by 0.01 e in the median, and by about 0.3 e at most, in perchlorates, where our DFT code's match a calculation with all the electrons."}, "notes": ["Sites are numbered by element in the order of the structure's list, and are given only where an element's atoms differ by 0.05 e or more.", "A Bader charge is not an oxidation state: in a salt it's usually smaller, and in an alloy it also counts how the atoms share the space.", "Our own script averages the atoms' charges, and gives any maximum of the density on a bond between two like atoms of a non-metal or metalloid to those atoms.", "The values leave out spin–orbit coupling."], "caution": "The crystal's structure or ground state is in some doubt; see the notes after the results.", "values": {"mean_charges_e": {"Ru": -0.07, "Sb": 0.36, "As": -0.07}, "charges_of_unlike_sites_e": {"Ru1": -0.04, "Ru2": -0.1, "As1": -0.11, "As2": -0.06, "As3": -0.04}, "mean_basin_volumes_Å3": {"Ru": 16.3, "Sb": 20.6, "As": 18.3}}, "structure": {"cell": {"a": 5.574, "b": 3.062, "c": 6.343, "beta": 91.31}, "sites": [["Ru", "1a", 0, 0, 0], ["Ru", "1b", 0.4808, 0.5, 0.5174], ["Sb", "1a", 0.8241, 0, 0.3741], ["As", "1a", 0.1773, 0, 0.6515], ["As", "1b", 0.3205, 0.5, 0.1421], ["As", "1b", 0.6666, 0.5, 0.8766]], "relaxed_in": "r²SCAN", "starting_structure": "a calculated one from the Open Quantum Materials Database"}, "ground_state": {"method": "r²SCAN", "program": "our DFT code", "energy_above_hull_meV_per_atom": 41, "magnetic_order": "none"}, "notes_on_the_results": {"notes": ["The remaining notes are on the crystal's structure and ground state.", "In r²SCAN, a gap as narrow as this crystal's is often half the real one, or less."]}, "run_times": {"this_property": ["Our DFT code, r²SCAN single point with Bader charges (6 atoms, 336 k-points): 21 s on 4 vCPUs (AMD EPYC)."]}}